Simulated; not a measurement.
{"formula": "Sm3SbO3", "space_group": "C2/m", "property": "band gap", "method": {"name": "HSE06, without phonons or spin–orbit coupling, but for the values that name the coupling", "program": "our DFT code", "known_error": "In our tests on six semiconductors with 4f electrons in the core, HSE06's gap was narrower than the measured one, mostly an edge of absorption, by 0.35 eV on average and by up to 0.6."}, "notes": ["HSE06's band edges were sought on its k-mesh, at points where the ground state's bands lie at or near their edges, and where its own levels pointed to a narrower gap. So a place that symmetry doesn't fix is usually taken from those bands, and is only rough.", "Real 4f levels can lie within the gap, and absorb light below it.", "Coordinates of k are in the reciprocal axes of the conventional cell.", "The remaining notes are on the crystal's structure and ground state.", "Sm is calculated as trivalent, with its 4f electrons held in the core, so their moment and levels are left out. Its PAW file is pslibrary's, regenerated with an added f projector that was set by agreement with VASP.", "Sm's empty 4f level may really lie below the conduction band, and narrow the gap.", "The ground state's values with spin–orbit coupling are our DFT code's without it, plus the changes that VASP finds in r²SCAN, since our DFT code can't add it with our PAW files that hold 4f electrons in the core."], "values": {"band_gap_eV": 1.05, "gap_type": "indirect", "valence_top_at": "zone-boundary point k = (0, 0, 0.5)", "conduction_bottom_at": "near k = (1, 0.3, 0)", "least_direct_gap_eV": 1.46, "least_direct_gap_at": "zone-boundary point k = (1, 0, 0)", "band_gap_with_spin_orbit_eV": 1.02, "least_direct_gap_with_spin_orbit_eV": 1.45}, "structure": {"cell": {"a": 13.421, "b": 3.962, "c": 11.985, "beta": 118.65}, "sites": [["Sm", "4i", 0.1196, 0, 0.442], ["Sm", "4i", 0.1287, 0, 0.8987], ["Sm", "4i", 0.3446, 0, 0.7931], ["Sb", "4i", 0.379, 0, 0.3188], ["O", "4i", 0.0638, 0, 0.1991], ["O", "4i", 0.3105, 0, 0.5898], ["O", "4i", 0.3382, 0, 0.9876]], "relaxed_in": "r²SCAN", "starting_structure": "a measured one from the Crystallography Open Database"}, "ground_state": {"method": "r²SCAN", "program": "our DFT code", "energy_above_hull_meV_per_atom": 23, "band_gap_eV": 0.77, "band_gap_with_spin_orbit_eV": 0.74, "magnetic_order_without_4f_moments": "none"}, "notes_on_the_results": {"notes": ["The gap with spin–orbit coupling is HSE06's, less the 0.03 eV that the coupling takes from the gap in VASP's r²SCAN on this structure. That is only an estimate. The least direct gap with it is estimated in the same way. The coupling can't be added in our DFT code, since our PAW files with 4f electrons in the core are only scalar-relativistic."]}, "run_times": {"this_property": ["Our DFT code, HSE06 single point with band energies (14 atoms, 54 k-points, bands at 7 k-points): 6.8 min on 16 vCPUs (AMD EPYC)."]}}